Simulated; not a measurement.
{"formula": "LiCa2YSe4", "space_group": "P2/m", "property": "band gap", "method": {"name": "HSE06, without phonons or spin–orbit coupling, but for the values that name the coupling", "program": "dft", "known_error": "In our tests on 150 semiconductors to which it gave 1 to 4 eV, HSE06 missed the measured gap by 0.3 eV on average, and was up to about 1 eV too narrow in ionic ones."}, "notes": ["The change that spin–orbit coupling makes to the gap is from HSE06 made self-consistent with it.", "In our tests on 16 gaps under 4 eV, HSE06 with the coupling was 0.2 eV narrower than measured on average, and it can be 1 eV narrower in an ionic crystal."], "values": {"band_gap_eV": 2.11, "gap_type": "direct", "valence_top_at": "Γ", "conduction_bottom_at": "Γ", "least_direct_gap_eV": 2.11, "band_gap_with_spin_orbit_eV": 1.97, "least_direct_gap_with_spin_orbit_eV": 1.97}, "structure": {"cell": {"a": 7.086, "b": 4.14, "c": 7.104, "beta": 108.75}, "sites": [["Li", "1a", 0, 0, 0], ["Ca", "1f", 0, 0.5, 0.5], ["Ca", "1g", 0.5, 0, 0.5], ["Y", "1e", 0.5, 0.5, 0], ["Se", "2m", 0.252, 0, 0.7612], ["Se", "2n", 0.2511, 0.5, 0.2429]], "relaxed_in": "r²SCAN", "starting_structure": "a calculated one from the Alexandria database"}, "ground_state": {"method": "r²SCAN", "program": "dft", "energy_above_hull_meV_per_atom": 30, "band_gap_eV": 1.66, "magnetic_order": "none"}, "run_times": {"this_property": ["HSE06 single point with band energies, 2 runs (8 atoms): 14 s (48 k-points, bands at 3 k-points) and 31 s (54 k-points, bands at 4 k-points) on 16 vCPUs (Intel Xeon).", "r²SCAN+SOC single point with band energies (8 atoms, 32 k-points, with a search for the band edges over many further k-points): 15 s on 16 vCPUs (Intel Xeon).", "HSE06+SOC single point (8 atoms, 48 k-points): 1.7 min on 16 vCPUs (Intel Xeon).", "Together these used 43 vCPU-minutes."]}}